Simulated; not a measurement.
{"formula": "Zn3In2Se6", "space_group": "R3", "property": "point defect", "of": {"defect": "interstitial In"}, "method": {"name": "r²SCAN+rVV10 supercell at one k-point, searched from several starting structures in PBEsol, corrected for its size, and set against HSE06's band edges", "program": "VASP 6.6.1, with our DFT code for the band edges and the permittivity, and pydefect 0.10.1 for the correction"}, "notes": ["Charges from +3 to +1 were calculated, in a supercell of 55 atoms whose images lie 10.4 Å apart. There, at one mean-value k-point, away from Γ, VASP relaxed 18 defect structures with PBEsol, and then, with r²SCAN+rVV10, the best at each charge that the defect held. A relaxation stops, often at its first step in the second functional, once it is predicted to gain under 4 meV more in the first or 8 meV in the second, and that gain is counted. One that runs out of steps may have up to 50 meV left. The size correction (after Kumagai and Oba) uses a static permittivity of 9.7 to 11.1 by axis.", "The remaining notes are on the crystal's structure and ground state.", "The gap in r²SCAN+rVV10 is typically 20 to 30% too narrow, by our tests."], "caution": "Some of these results are doubtful; see the notes after them.", "structure": {"cell": {"a": 6.956, "c": 19.848}, "sites": [["Zn", "9b", 0.0016, 0.3139, 0], ["In", "3a", 0, 0, 0.1632], ["In", "3a", 0, 0, 0.4964], ["Se", "3a", 0, 0, 0.2957], ["Se", "3a", 0, 0, 0.6279], ["Se", "3a", 0, 0, 0.9503], ["Se", "9b", 0.0363, 0.3699, 0.456]], "relaxed_in": "r²SCAN+rVV10", "starting_structure": "a calculated one, made by putting other elements into a structure from the Materials Project or the Crystallography Open Database and relaxing it with the learned potential PET-OMat"}, "values": {"host_band_gap_eV": 1.88, "stable_charges": [3, 1], "further_charges_may_be_stable": true, "transition_levels": [{"charges": "+3/+1", "above_valence_band_eV": 1.45, "below_conduction_band_eV": 0.44}], "formation_energy_with_fermi_level_at_valence_band_top_eV": {"+3": -2.1, "+1": 0.79}, "formation_energy_with_fermi_level_in_mid_gap_eV": 0.72, "growth_for_these_energies": {"favours_the_defect": "most", "chemical_potentials_from_elements_at_0_K_eV": {"In": -0.42}, "in_equilibrium_with": ["the phases into which the crystal would decompose, in its place", "solid ZnSe from the Materials Project", "solid ZnIn₂Se₄ from the Materials Project", "solid InSe from the Materials Project"]}, "opposite_growth": {"chemical_potentials_from_elements_at_0_K_eV": {"In": -1.75}, "in_equilibrium_with": ["the phases into which the crystal would decompose, in its place", "elemental Se", "solid ZnSe from the Materials Project", "solid ZnIn₂Se₄ from the Materials Project"], "adds_to_formation_energy_eV": 1.33}}, "ground_state": {"method": "r²SCAN+rVV10", "program": "our DFT code", "energy_above_hull_meV_per_atom": 19, "magnetic_order": "none"}, "notes_on_the_results": {"notes": ["Aligned by the mean electrostatic potential, HSE06's valence-band top lies 0.30 eV below r²SCAN+rVV10's, and its conduction-band bottom 0.20 eV above r²SCAN+rVV10's, whose gap is 1.38 eV with the supercell's settings. Unless it is said below, a deep level stays put while those edges move, so its depth changes by that edge's shift.", "The level (+3/+1) takes more than one electron at once (negative U), and there the charge +2 lies 0.11 eV higher with its electron self-trapped (and its self-interaction taken out).", "At a charge of +3, it has 4 Se at 2.58 Å, and one Zn atom has moved 3.9 Å away from it. At a charge of +1, it has 3 Se at 2.64 to 2.82 Å and 2 In at 3.01 to 3.14 Å.", "These energies put the crystal 19 meV per atom above its competing phases of other formulas, which is within the functional's error, so it is taken as level with them, which narrows the chemical potentials' range or fixes them. From its element at 0 K, whatever else that would form, it costs 0.42 eV less.", "The following capture's numbers are only for information, and aren't settled, since one of its two states is never stable. At a charge of +2 the defect can capture a hole from the valence-band top, which frees 1.56 eV. Its luminescence isn't settled, since the defect has no clear centre, which the size correction needs for a change of charge with the atoms held, so these numbers are only for information. The atoms then move, and give 0.52 eV to phonons, so the emission peaks at 1.04 eV. Of that relaxation, 0.08 eV is the correction for the cell's size, mostly for the ions' polarisation beyond it. The motion and its forces are only those within the cell. By the forces that set off that motion, the phonons' mean energy is 21 meV, and so the Huang–Rhys factor is 25. That makes the band 0.24 eV wide at half its height in the cold, and 0.40 eV at 300 K. The two states' parabolas cross 0.52 eV up, which is the classical barrier to capture without light. Any error in HSE06's gap passes into these energies. This capture is at the level (+3/+2), 1.56 eV above the valence-band top and 0.33 eV below the conduction-band bottom. That isn't among the levels above, since the state at a charge of +2 misses being stable by 0.11 eV where it comes nearest. In that state the electron traps itself. 36% of its orbital is on one In, with 48% in all on four Se nearby. The In's 4 bonds to Se, of 2.58 Å, lengthen by 0.16 Å.", "No run was made at a negative charge, since the search stops where PBEsol shows no level of the defect's own for more electrons, so such a state isn't ruled out. At charges of +3 and +1, seven of the structures began with this In exchanged with a nearby Zn, or in a further void, between cations. Low-lying results were relaxed at neighbouring charges too. The promising ones were relaxed with r²SCAN+rVV10 too, and were to count only where they lay over 0.05 eV below the best other structure. In VASP's runs with r²SCAN+rVV10, those led to a lower structure than the rest of the search did, by 0.47 eV at +3. At +3 this In has taken the place of one Zn, and lies 0.14 Å from that site. So the defect is there really In on Zn's site, with an interstitial Zn 4.01 Å away. At +3 that Zn has 4 Se at 2.43 Å. No barrier between the forms was calculated, so a higher one may persist, with other levels. Not every stable charge has that form, and a level between two forms holds only in equilibrium, since the atoms have to change places. The distortions that might trap a carrier at +3 were sought only on the In and the atoms nearest it, which needn't include the displaced Zn. Once this In has the site of one Zn, and that atom lies about 4.1 Å away or more, the two are taken as separate defects, and aren't counted here. Those may together cost less.", "Where this defect's charge is +3 or +2, an atom has left its site, or a carrier lies some way off, so the defect has no clear centre. The size correction's point charge is then put at whichever of several places, among the defect's parts, makes the correction largest. One point charge describes so extended a defect only roughly, so those energies and their levels are less sure.", "No charge more negative than +1 was calculated. The defect may rearrange again to take more carriers, so which of those are stable isn't known.", "These numbers aren't settled, and are only for information. With the Fermi level at the valence-band top, the formation energy came out at 2.66 eV at a charge of 0. Counted from the valence-band top, the runs put the level (+1/0) at 1.86 eV.", "With the Fermi level at the valence-band top, the formation energy is −0.55 eV at a charge of +2. By these runs that charge is never stable.", "With the Fermi level less than 0.70 eV above the valence-band top its energy is below zero, so it would form until it had pushed the Fermi level back.", "The size correction reaches 2.1 eV, so the energy at a charge of +3 is less sure. Only its likeliest places were calculated, so a lower one may have been missed. Only the nearest neighbours are listed, so longer bonds may be left out."], "on_the_method": {"known_error": "This sort of defect wasn't checked systematically, but donors' levels deeper than 0.1 eV were 0.4 eV from measured ones on average, and anion vacancies' 0.6 eV; formation energies were 0.5 eV off for Schottky and Frenkel pairs, nearly all in halides, and a like calculation of neutral oxygen vacancies was 0.8 eV off."}}, "run_times": {"this_property": ["Our DFT code, r²SCAN single point, 2 runs (11 atoms): 11 s (50 k-points) and 24 s (162 k-points) on 4 vCPUs (AMD EPYC).", "Our DFT code, r²SCAN single point with band energies, 4 runs (11 atoms): from 11 s (50 k-points, bands at 3 k-points) to 28 s (81 k-points, bands at 4 k-points) on 4 vCPUs, summing to 77 s.", "Our DFT code, HSE06 single point (11 atoms, 4×4×4 k-mesh): 53 s on 16 vCPUs (AMD EPYC).", "Our DFT code, r²SCAN DFPT Γ-point phonons, permittivity and Born charges with their ground state (11 atoms, 98 k-points, further k-points of its own for the field's response): 72 s on 16 vCPUs (AMD EPYC).", "pydefect, finite-size charge corrections, 35 runs: 2 to 5 s each on 4 vCPUs, summing to 1.8 min.", "Its runs, timed or not, include those on the perfect crystal, and any on an element, but not those behind its hull of competing phases."]}}